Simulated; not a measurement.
{"formula": "YCuTe2", "space_group": "P3m1", "property": "effective masses", "method": {"name": "r²SCAN+rVV10 without spin–orbit coupling or phonons, as the bare bands' conductivity masses, averaged over each edge's carriers at 300 K", "program": "The DFT code and BoltzTraP2 26.3.1", "known_error": "In our tests against HSE06 with spin–orbit coupling, r²SCAN's mean masses were 8% off for the electrons of 12 semiconductors and 13% off for the holes of nine, which were mostly too light."}, "notes": ["A carrier's mass is the harmonic mean over directions.", "The distance to the next band is the least at one k-point, among the states within 0.1 eV of the edge.", "Spin–orbit coupling on its heavy atoms can change the masses markedly.", "The remaining notes are on the crystal's structure and ground state.", "r²SCAN+rVV10 puts Cu's and Ag's filled d levels too high, so such a compound's gap is typically 0.6 to 1.1 eV too narrow, and can close.", "With spin–orbit coupling a gap in r²SCAN+rVV10 is usually too narrow, so it needn't be nearer the real one than the gap without."], "caution": "The crystal's structure or ground state is in some doubt; see the notes after the results.", "values": {"electron_mass_mₑ": 0.55, "electron_masses_by_direction_mₑ": {"in the ab plane": 0.44, "along c": 1.1}, "electron_density_of_states_mass_mₑ": 1.6, "effective_density_of_conduction_states_at_300_K_per_cm3": 4.9e+19, "conduction_bottom_at": "L", "distance_to_the_next_conduction_band_eV": 1.68, "hole_mass_mₑ": 0.43, "hole_masses_by_direction_mₑ": {"in the ab plane": 0.59, "along c": 0.28}, "hole_density_of_states_mass_mₑ": 0.93, "effective_density_of_valence_states_at_300_K_per_cm3": 2.3e+19, "valence_top_at": "Γ", "distance_to_the_next_valence_band_eV": 0.0}, "structure": {"cell": {"a": 4.323, "c": 6.856}, "sites": [["Y", "1a", 0, 0, 0], ["Cu", "1b", "1/3", "2/3", 0.3732], ["Te", "1b", "1/3", "2/3", 0.7523], ["Te", "1c", "2/3", "1/3", 0.2771]], "relaxed_in": "r²SCAN+rVV10", "starting_structure": "a calculated one from the Open Quantum Materials Database"}, "ground_state": {"method": "r²SCAN+rVV10", "program": "dft", "energy_above_hull_meV_per_atom": 29, "magnetic_order": "none"}, "notes_on_the_results": {"notes": ["The remaining notes are on the crystal's structure and ground state.", "Another structure of this formula, one from the Materials Project in space group P2/m, lies 7 meV per atom below the crystal."]}, "run_times": {"this_property": ["r²SCAN+rVV10 single point with band energies, 7 runs (4 atoms, 243 k-points): from 5 s (bands at 1 k-point) to 20 s (bands at 320 k-points) on 4 vCPUs (AMD EPYC), summing to 1.7 min.", "BoltzTraP2, band interpolation and Boltzmann transport (4 atoms, 4 bands, 621 irreducible k-points): 83 s on 4 vCPUs (AMD EPYC).", "Together these used 12 vCPU-minutes."]}}